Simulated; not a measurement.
{"formula": "SrZnGe2O6", "space_group": "C2/c", "property": "spin–orbit splittings at the band edges", "method": {"name": "r²SCAN with spin–orbit coupling", "program": "dft", "known_error": "In our tests on 11 semiconductors with no atom heavier than tellurium, r²SCAN's split-off energies were typically 5% under the measured ones (in Carrier and Wei, arXiv:cond-mat/0403409), while its gaps are usually too narrow, and its spin splittings have had only one test against measurement (Sakano et al., arXiv:1205.3005)."}, "notes": ["The bands, and so the gap, were made self-consistent with spin–orbit coupling, with no atom moved.", "The crystal has an inversion, which with time reversal keeps every level twofold, so no band's spins are split.", "Coordinates of k are in the reciprocal axes of the conventional cell.", "The remaining notes are on the crystal's structure and ground state.", "The gap in r²SCAN is typically 20 to 30% too narrow, by our tests."], "structure": {"cell": {"a": 10.23, "b": 10.454, "c": 5.773, "beta": 110.64}, "sites": [["Sr", "4e", 0, 0.1131, 0.25], ["Zn", "4e", 0, 0.7703, 0.25], ["Ge", "8f", 0.1912, 0.4209, 0.1859], ["O", "8f", 0.1077, 0.278, 0.077], ["O", "8f", 0.1265, 0.0899, 0.697], ["O", "8f", 0.1441, 0.4628, 0.4464]], "relaxed_in": "r²SCAN", "starting_structure": "a calculated one from the Alexandria database"}, "values": {"r²SCAN_gap_without_the_coupling_eV": 3.5, "r²SCAN_gap_with_the_coupling_eV": 3.5, "valence_top_at": "near k = (0, 0.83, 0)", "conduction_bottom_at": "Γ", "valence_spin_splitting_meV": 0, "valence_spin_splitting_coefficient_α_eV_Å": 0, "conduction_spin_splitting_meV": 0, "conduction_spin_splitting_coefficient_α_eV_Å": 0}, "ground_state": {"method": "r²SCAN", "program": "dft", "energy_above_hull_meV_per_atom": 67, "magnetic_order": "none"}, "notes_on_the_results": {"notes": ["Without the coupling, neither edge is a threefold level that lies clear of the other bands, so no split-off energy is given."]}, "run_times": {"this_property": ["r²SCAN+SOC single point with band energies (20 atoms, 36 k-points, with a search for the band edges over many further k-points): 25 s on 16 vCPUs (AMD EPYC)."]}}